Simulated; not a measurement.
{"formula": "RhIrTaO6", "space_group": "P4_2nm", "property": "band gap", "method": {"name": "HSE06, without phonons or spin–orbit coupling", "program": "dft", "known_error": "In our one test on a magnet of a 4d or 5d metal HSE06's gap was about 2 eV wider than the measured one, and in 44 magnetic insulators of 3d metals it missed by 0.7 eV on average."}, "notes": ["HSE06 with spin–orbit coupling isn't set up here for magnets.", "Spin–orbit coupling, which is left out, may change this gap.", "An atomic sphere holds only a third to three quarters of a 4d or 5d ion's spin.", "The remaining notes are on the crystal's structure and ground state.", "Without a U, r²SCAN can turn an insulating oxide or halide with moments into a metal.", "The magnetic orders were compared without spin–orbit coupling, which is strong on Ir, and can change which is lowest.", "r²SCAN can give a metal moments that are too large, or that the real one lacks, and can choose the wrong order."], "caution": "Some of these results are doubtful; see the notes after them.", "structure": {"cell": {"a": 4.646, "c": 9.204}, "sites": [["Rh", "2a", 0, 0, 0], ["Ir", "2a", 0, 0, 0.3383], ["Ta", "2a", 0, 0, 0.6692], ["O", "4c", 0.1951, 0.1951, 0.1707], ["O", "4c", 0.1965, 0.1965, 0.5077], ["O", "4c", 0.2016, 0.2016, 0.8302]], "relaxed_in": "r²SCAN", "starting_structure": "a calculated one from the Alexandria database"}, "values": {"band_gap_eV": 0.9, "gap_type": "direct", "valence_top_at": "Γ", "conduction_bottom_at": "Γ", "least_direct_gap_eV": 0.9, "band_gap_with_spin_orbit_eV": null, "sizes_of_the_largest_moments_within_atomic_spheres_μB": {"Ir": 0.45}}, "ground_state": {"method": "r²SCAN", "program": "dft", "energy_above_hull_meV_per_atom": 45, "band_gap_eV": 0.0, "band_gap_with_spin_orbit_eV": 0.0, "magnetic_order": "ferromagnetic"}, "notes_on_the_results": {"notes": ["Both edges belong to the minority spin.", "HSE06 can hold up moments and open a false gap in a compound of a 4d or 5d metal that is really a metal, as many ruthenates and molybdates are.", "The structure was relaxed as a metal's, since r²SCAN leaves it no gap.", "The remaining notes are on the crystal's structure and ground state.", "Spin–orbit coupling takes the ground state's density of states at the Fermi level from 0.04 to 0.01 per eV per atom."]}, "run_times": {"this_property": ["HSE06 single point with band energies, 3 runs (18 atoms, 64 k-points, spin-polarised): from 64 s (bands at 3 k-points) to 89 s (bands at 7 k-points) on 16 vCPUs (AMD EPYC), summing to 3.6 min.", "PBEsol+U single point, 4 runs (18 atoms, 18 k-points, spin-polarised): 10 to 13 s each on 4 vCPUs (Intel Xeon), summing to 45 s.", "PBEsol+U search for the lowest filling of the orbitals (18 atoms, 18 k-points, spin-polarised, light settings): 73 s on 4 vCPUs (Intel Xeon).", "Together these used 66 vCPU-minutes."]}}